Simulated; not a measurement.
{"formula": "Dy2O3", "space_group": "Ia-3", "property": "point defect", "of": {"defect": "interstitial Fe"}, "method": {"name": "HSE06 supercell at one k-point, with the atoms relaxed from where r²SCAN left them after a search in PBEsol, and corrected for its size, with r²SCAN's changes of energy in a larger supercell of 160 atoms", "program": "VASP 6.6.1, with our DFT code for the band gap and the permittivities, and pydefect 0.10.1 for the correction", "known_error": "Twelve levels of V to Ni in five semiconductors, none an oxide or halide, lay 0.2 eV too near the valence band on average and up to 0.75; those tests had no larger supercell and no relaxation in the hybrid. This method failed a later check on impurities of many sorts, though it would have passed without the cases in Ge. It missed 11 of 52 measured levels, and we allowed at most a fifth. With each missed one put at a band edge, it was off by 17% of the gap on average, and a guess of mid-gap by 24%. That leaves out 54 more, which it hadn't settled or hadn't been run for. Of the 33 in hosts other than Ge it missed 2, and was off by 9%, against that guess's 24%."}, "notes": ["Where Fe has a partly filled d or f shell, its levels are less sure, since its starting structures and spins come from semilocal functionals, and a hybrid too can misplace such a shell.", "Only its likeliest places were calculated, so a lower one may have been missed. Only the nearest neighbours are listed, so longer bonds may be left out.", "The remaining notes are on the crystal's structure and ground state.", "Dy is calculated as trivalent, with its 4f electrons held in the core, so their moment and levels are left out. Its PAW file is pslibrary's, regenerated with an added f projector that was set by agreement with VASP.", "The gap in r²SCAN is usually too narrow, but the 4f levels that are left out, above all Pr's and Tb's, can really lie inside a wide gap, and make the real one narrower still."], "caution": "Some of these results are doubtful; see the notes after them.", "structure": {"cell": {"a": 10.598}, "sites": [["Dy", "8a", 0, 0, 0], ["Dy", "24d", 0.2825, 0, 0.25], ["O", "48e", 0.0986, 0.141, 0.6295]], "relaxed_in": "r²SCAN", "starting_structure": "a calculated one from the Materials Project"}, "values": {"host_band_gap_eV": 5.48, "stable_charges": [3, 2, 1, 0, -1], "transition_levels": [{"charges": "+3/+2", "above_valence_band_eV": 1.36, "below_conduction_band_eV": 4.13}, {"charges": "+2/+1", "above_valence_band_eV": 3.08, "below_conduction_band_eV": 2.4}, {"charges": "+1/0", "above_valence_band_eV": 4.97, "below_conduction_band_eV": 0.52}, {"charges": "0/-1", "above_valence_band_eV": 5.22, "below_conduction_band_eV": 0.27}], "capture_of_a_carrier": {"charge_before": 1, "captures": "hole", "zero_phonon_line_eV": 3.08, "relaxation_energy_eV": 1.13, "mean_phonon_energy_meV": 52, "huang_rhys_factor": 21.9, "classical_barrier_to_nonradiative_capture_eV": 0.84, "emission_peak_if_radiative_eV": 1.95, "emission_width_at_300_K_eV": 0.65}}, "ground_state": {"method": "r²SCAN", "program": "our DFT code", "energy_above_hull_meV_per_atom": 0, "magnetic_order_without_4f_moments": "none"}, "notes_on_the_results": {"notes": ["Charges from +4 to −2 were calculated, in a supercell of 80 atoms whose images lie 10.6 Å apart. There, at one mean-value k-point, away from Γ, VASP relaxed 41 defect structures with PBEsol, and then, with r²SCAN, the best at each charge that the defect held. A relaxation stops, often at its first step in the second functional, once it is predicted to gain under 4 meV more in the first or 8 meV in the second, and that gain is counted. One that runs out of steps may have up to 50 meV left. The size correction (after Kumagai and Oba) uses a static permittivity of 12.8.", "VASP then relaxed the perfect cell and seven of the defect's structures in HSE06, on the same lattice. The perfect cell's atoms moved by up to 0.01 Å, which gained 0.01 eV, and the defect's structures were given the same moves beforehand. The valence-band top is the perfect cell's highest level, moved by r²SCAN's step from its k-point to the true top, and the gap of 5.5 eV is HSE06's by our DFT code. The 4f electrons of Dy are held in the core, so any band edge, level or trapping that they would bring is left out.", "With r²SCAN, VASP also relaxed the states that are stable or nearly so in a larger supercell, of 160 atoms whose images lie 15.0 Å apart, and corrected them likewise. That changed their energies by +0.22 eV at +4, +0.09 eV at +3, 0.00 eV at +2, −0.01 eV at +1, −0.02 eV at 0, −0.05 eV at −1 and −0.07 eV at −2. HSE06 wasn't run in that cell, and its energies at those charges are given the same changes. A still larger cell might move a level by up to as much again, either way.", "As the Fermi level rises through the gap, the defect's charge goes from +3 to +2, then +1, then 0, then −1. (+3/+2) lies 1.36 eV above the valence-band top and 4.13 eV below the conduction-band bottom. (+2/+1) lies 3.08 eV above the valence-band top and 2.40 eV below the conduction-band bottom. (+1/0) lies 4.97 eV above the valence-band top and 0.52 eV below the conduction-band bottom. (0/−1) lies 5.22 eV above the valence-band top and 0.27 eV below the conduction-band bottom.", "Counting from the valence-band top, the study from r²SCAN's energies, in the same gap, has (+4/+3) at 0.57 eV; (+3/+2) at 1.60 eV; (+2/+1) at 2.81 eV; (+1/0) at 4.62 eV; (0/−1) at 5.03 eV.", "At a charge of +2, with four unpaired electrons and 90% of the atoms' spin on one Fe, it has 6 O at 2.05 to 2.25 Å. At a charge of +1, with three unpaired electrons and 90% of the atoms' spin on one Fe, it has 6 O at 2.27 Å. At a charge of +3, with five unpaired electrons and 83% of the atoms' spin on one Fe, it has 6 O at 2.07 Å. At a charge of 0, with two unpaired electrons and 83% of the atoms' spin on one Fe, it has 3 O at 1.98 to 2.18 Å. At a charge of −1, with one unpaired electron and 72% of the atoms' spin on one Fe, it has 2 O at 1.99 Å.", "The defect's own relaxation in HSE06 gained 0.03 eV at +4, 0.02 eV at +3, 0.01 eV at +2, 0.01 eV at +1, 0.12 eV at 0, 0.12 eV at −1 and 0.03 eV at −2.", "At a charge of +1 the defect can capture a hole from the valence-band top, which frees 3.08 eV. The atoms then move, by 2.9 amu^½ Å in mass-weighted distance, and give 1.13 eV to phonons, so the emission peaks at 1.95 eV. Of that relaxation, 0.38 eV is the correction for the cell's size, mostly for the ions' polarisation beyond it. The motion and its forces are only those within the cell. By the forces that set off that motion, the phonons' mean energy is 52 meV, and so the Huang–Rhys factor is 22. That makes the band 0.57 eV wide at half its height in the cold, and 0.65 eV at 300 K. The two states' parabolas cross 0.84 eV up, which is the classical barrier to capture without light. Any error in HSE06's gap passes into these energies. Stiff modes rule the phonons' mean energy, so the Huang–Rhys factor is a lower bound. This isn't the light of a transition within Fe's own d or f shells, which wasn't calculated. In our one test, HSE06 put the emission of C in GaN 0.6 eV too low.", "In r²SCAN another spin lay about as low at a charge of +4 and +3. The hybrid may not have been run with that spin, so such a charge may be more stable than it seems here.", "HSE06 often makes so wide a gap too narrow, by a few tenths of an eV or, in the widest, by over 2 eV, so levels may lie further from one edge or both than is given, and one just inside the true gap may be missed.", "The functionals r²SCAN, HSE06 and DD-RSH-CAM agree that this defect can turn positive (a donor level) or negative (an acceptor level), but not on its charges: in r²SCAN it is stable at a charge of +4, +3, +2, +1, 0 and −1; in HSE06 and DD-RSH-CAM at +3, +2, +1, 0 and −1. A level counts here however deep it is, and needn't dope the crystal. Further charges may be stable in r²SCAN. Of the levels that can be compared, (+2/+1) differs most: r²SCAN, HSE06 and DD-RSH-CAM put it 51%, 56% and 75% of the way up their gaps, and differ by 24% of the gap. These results aren't independent: each hybrid starts from r²SCAN's structures and spins and tries no other charge, and r²SCAN takes HSE06's band edges.", "Across a series of dopants between the atoms in this crystal, r²SCAN, HSE06 and DD-RSH-CAM mostly agree on the trend of the levels that all three give as values. Among 8 dopants, 32 pairs of those levels have the same charges and lie at least 5% of the gap apart in some functional, and all three put 27 of these pairs in the same order. That leaves out any level that one of them doesn't settle, on which they may agree less. On whether a dopant can turn positive, negative, both or neither anywhere in the gap, they agree for 7 of the 7 whose stable charges all three give.", "The remaining notes are on the crystal's structure and ground state.", "Only estimates put some other structures of this formula higher, so one may still be lower. They rest partly on a stored DFT result in VASP's r²SCAN+rVV10, shifted by a fit to the scale of our DFT code's r²SCAN, and partly on a structure that a learned potential relaxed, and DFT didn't."]}, "run_times": {"this_property": ["Our DFT code, r²SCAN single point (40 atoms, 3×3×3 k-mesh): 10 s on 4 vCPUs (AMD EPYC).", "Our DFT code, HSE06 single point with band energies (40 atoms, 2×2×2 k-mesh, bands at 2 k-points): 2.6 min on 16 vCPUs (AMD EPYC).", "Our DFT code, r²SCAN single point with band energies (40 atoms, 32 k-points, bands at 4 k-points): 18 s on 4 vCPUs (AMD EPYC).", "Our DFT code, r²SCAN DFPT Γ-point phonons, permittivity and Born charges with their ground state (40 atoms, 3×3×3 k-mesh): 9.3 min on 16 vCPUs (AMD EPYC).", "pydefect, finite-size charge corrections, 62 runs: 1 to 4 s each on 4 vCPUs (AMD EPYC), summing to 2.6 min.", "Its runs, timed or not, include those on the perfect crystal, and the semilocal search for the defect's structures."]}}